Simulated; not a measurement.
{"formula": "Ni9InSi2", "space_group": "P4/mmm", "property": "relaxed structure and formation energy", "method": {"name": "r²SCAN", "program": "dft", "known_error": "On magnetic metals in our tests, it missed measured formation enthalpies by 0.08 eV per atom and volumes by 2% on average. Its competing phases and elements may have used any of our builds. Put on one zero, their energies agreed within 0.13 meV per atom in nine of ten, but about one magnetic run in fifty ended in another state."}, "notes": ["A learned potential took the relaxation's first steps, and DFT finished it. No distortion of lower symmetry was looked for, except any that an order of spins or orbitals brings, so the crystal may be unstable against one.", "The hull is built from a list of measured and predicted phases of these elements, in the same method. Most of those were relaxed by a learned potential and then loosely by DFT, which in a few left the potential's cell as it was.", "In our tests the cohesive energies of 22 transition metals missed by 0.4 eV per atom on average, and a compound carries its elements' errors in proportion.", "The states at the Fermi level are averaged over about 0.1 eV.", "A label such as Ni1 counts that element's sites, in the structure's order.", "Our list of phases has no other structure of this formula, so none was compared."], "caution": "Some of these results are doubtful; see the notes after them.", "structure": {"cell": {"a": 3.551, "c": 10.601}, "sites": [["Ni", "1a", 0, 0, 0], ["Ni", "2e", 0, 0.5, 0.5], ["Ni", "2g", 0, 0, 0.3425], ["Ni", "4i", 0, 0.5, 0.1854], ["In", "1c", 0.5, 0.5, 0], ["Si", "2h", 0.5, 0.5, 0.3382]], "relaxed_in": "r²SCAN", "before_relaxation": {"source": "a guess, made by putting other elements into a known structure and scaling its cell", "space_group": "P4/mmm", "cell": {"a": 3.576, "c": 10.7}, "sites": [["Ni", "1a", 0, 0, 0], ["Ni", "2e", 0, 0.5, 0.5], ["Ni", "2g", 0, 0, 0.3402], ["Ni", "4i", 0, 0.5, 0.1798], ["In", "1c", 0.5, 0.5, 0], ["Si", "2h", 0.5, 0.5, 0.337]]}}, "values": {"formation_energy_eV_per_atom": -0.294, "energy_above_hull_meV_per_atom": 34, "cohesive_energy_eV_per_atom": 4.76, "band_gap_eV": 0.0, "states_at_fermi_level_per_eV_per_atom": 0.64, "unenhanced_sommerfeld_coefficient_mJ_per_K2_per_mol_of_atoms": 1.5, "density_g_per_cm3": 8.69, "volume_Å3_per_atom": 11.14, "magnetic_order": "ferromagnetic", "kind_of_order_is_decided_in_this_method": false, "net_moment_μB_per_formula_unit": 1.27, "dimensions_of_bonding": 3, "is_polar": false, "nearest_neighbours_Å": {"Ni–Si": 2.4, "Ni–Ni": 2.43, "Ni–In": 2.51}, "neighbours": {"Ni1": "4 In at 2.51 Å and 8 Ni at 2.65 Å [cuboctahedron]", "Ni2": "8 Ni (4 at 2.44 and 4 at 2.51 Å) and 4 Si at 2.47 Å [cuboctahedron]", "Ni3": "8 Ni (4 at 2.43 and 4 at 2.44 Å) and 4 Si at 2.51 Å [cuboctahedron]", "Ni4": "2 Si at 2.40 Å, 8 Ni (2 at 2.43, 4 at 2.51 and 2 at 2.65 Å) and 2 In at 2.65 Å [cuboctahedron]", "In": "12 Ni (4 at 2.51 and 8 at 2.65 Å) [cuboctahedron]", "Si": "12 Ni (4 at 2.40, 4 at 2.47 and 4 at 2.51 Å) [cuboctahedron]"}, "shortest_distances_of_other_pairs_Å": {"Si–Si": 3.43, "In–In": 3.55, "In–Si": 3.59}, "lowest_mixture_of_other_formulas": [{"formula": "Ni3Si", "space_group": "Pm-3m", "share_of_atoms": 0.667, "formation_energy_eV_per_atom": -0.437, "structure_is_from": "the Materials Project"}, {"formula": "NiIn", "space_group": "P6/mmm", "share_of_atoms": 0.167, "formation_energy_eV_per_atom": -0.222, "structure_is_from": "the Materials Project"}, {"formula": "Ni", "share_of_atoms": 0.167}], "energy_above_that_mixture_meV_per_atom": 34}, "notes_on_the_results": {"notes": ["The formation energy is relative to ferromagnetic fcc Ni, tetragonal In and diamond Si.", "The magnetic order is undecided, since the lowest states are too close to rank with confidence. DFT often gives a metal weak moments that the real one lacks, so this one's may not be real."]}, "run_times": {"relaxation_and_ground_state": ["The learned potential PET-OMat, first guess at the structure, which DFT may not use (12 atoms): 9 s on 4 vCPUs (Intel Xeon).", "r²SCAN single point, 46 runs (12 atoms): from 15 s (256 k-points, light settings) to 87 s (256 k-points, spin-polarised, light settings) on 4 vCPUs, summing to 36 min.", "r²SCAN single point, 15 runs (spin-polarised): from 13 s (12 atoms, 726 k-points) to 94 s (24 atoms, 128 k-points, light settings) on 16 vCPUs, summing to 7.3 min.", "r²SCAN relaxation (12 atoms, 288 k-points, spin-polarised, 6 steps): 16 s on 16 vCPUs (Intel Xeon).", "r²SCAN single point with band energies (12 atoms, 784 k-points, bands at 164 k-points, spin-polarised): 18 s on 16 vCPUs (AMD EPYC).", "Together these used 4.5 vCPU-hours."]}}